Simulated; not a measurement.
{"title": "HBr splitting its H–Br bond, from starts over Ga and As, on bare GaAs(110)", "sort": "an etchant's dissociation", "process": "chemical etching, by neutral molecules or atoms in a vacuum, with no ions, light or solvent", "equation": "the surface + HBr(g) → Br (on 1 Ga) + H (on 1 As)", "notation": "A star marks an atom that is bound to the rest of the solid, a dot a dangling bond, and (g) one molecule or atom in the gas.", "surface": "bare GaAs(110).", "molecules": ["HBr, hydrogen bromide"], "series": [{"series": "A molecule parts over two of the surface's atoms (the proton's relay: none; the surface: bare GaAs(110); the atoms to which its halves are drawn: Ga and As)", "what_changes": "the etchant", "here": "HBr"}, {"series": "A molecule parts over two of the surface's atoms (the etchant: HBr; the proton's relay: none; the atoms to which its halves are drawn: a cation and As)", "what_changes": "the surface and its site", "here": "bare GaAs(110); Ga and As"}, {"series": "A molecule parts over two of the surface's atoms (the etchant: HBr; the proton's relay: none; the surface: bare GaAs(110); the atoms to which its halves are drawn: Ga and As; the earlier steps' gas: HBr)", "what_changes": "the number of earlier steps on that atom", "here": "0"}], "method": {"slab": "The slab was cut from the bulk crystal, with 5 atomic layers and a bare, relaxed back. The lowest 2 are held. For this record DFT relaxed all but the 24 held atoms of the slab's 60 (Ga₃₀As₃₀), in a periodic cell of 11.98 by 11.30 Å at 90° (1.35 nm²) that is 25 Å high. The cell's sides and the held atoms' places were set beforehand, with our DFT code, another plane-wave PAW code.", "dft": "Plane-wave PAW DFT in VASP 6.6.1, with a cutoff of 500 eV, a 2×2 mesh of k-points shifted from Γ by 0.5 and 0.5 of a step, Gaussian smearing of 0.01 eV and a dipole correction. Each gas is one molecule in a box, at the same cutoff. The PAW datasets are VASP's As_GW, As_d, Br_GW, Ga_d and H_GW, whose projectors are applied in real space on slabs. Of an element's two, the one with the d shell as valence is for its atoms in the bonds that the search named, those that leave, those bound to N, O or F before the step, and a gas's. Structures were converged on r²SCAN+rVV10's own forces, to 0.03 eV/Å unless a doubt says otherwise, by our optimiser, in which a learned potential only chooses the next point. Each energy is then a single point from a fresh start, with its total moment held at a whole number. Where a closed shell on a slab had orbitals that polarise easily, or a narrow gap, a start with opposed moments was tried too, and a triplet if that won, if the gap was narrow or, in r²SCAN+rVV10, if one atom had filled and empty levels close together. A molecule with a small gap was tried at other total moments. Other methods began from r²SCAN+rVV10's moments, and on a slab kept an open shell's total. The lowest state is given, and that search can miss a lower one. The values in HSE06-D3(BJ), rev-vdW-DF2 and RPBE are such single points on r²SCAN+rVV10's structures, and not those methods' own minima or saddles. RPBE has no dispersion term, so can put a state that dispersion binds, as it does a large adsorbed molecule, far too high. Short launches in RPBE start each run, seed its spins, and print the charges of r²SCAN+rVV10's orbitals, which they then hold still. Their energies and forces, of which VASP can warn, aren't used. HSE06's exact exchange is on VASP's coarser grid (PRECFOCK = Fast), which by an estimate puts about 1% of such cases off by 0.02 to 0.05 eV, or over 10% of a small value.", "search": "Paths were searched with the potential PET-MAD (PET-MAD-S 1.6, learned from r²SCAN without spin), with D3(BJ) added. From 4 choices of reacting atoms it relaxed 98 poses with the bonds half made, tried to climb from 5 of them to saddles, and drove the bonds from 10 other starts, and found 12 paths, repeats included. The choices were of these sorts: over two bonded atoms; over two atoms that aren't bonded. One of the lowest paths was then tried in DFT. A lower path, or another reaction altogether, may exist. Any barrier between the gas and the path's start wasn't searched for in DFT. Beside those counts, a second search from 24 new starts, with another learned potential, offered DFT two further paths.", "zero_point_terms": "They are harmonic, from the vibrations of 10 atoms at and around the reacting bonds, with all the others held. DFT's are from central differences of 0.03 Å, which soften the turning of an X–H, so that a free H₂'s or HF's reads up to about 200i cm⁻¹. "}, "known_errors": ["This sort of step hasn't been checked against measurements. Where 17 saddles from the same search were set against experiments, mostly for small molecules on silicon and metals, r²SCAN+rVV10's energy from the gas was off by 0.38 eV on average (70% of their mean size), and too low in 16. These checks, and any counts of repeated searches, are from calculations in our DFT code, another code. The quickest 26 of 28 steps that were searched afresh in both codes had the same sort of outcome, though in one a search found only a part of the path. Their r²SCAN+rVV10 barriers and other energies differed by a mean 0.018 eV (under 2%), and by at most 0.05 eV but for two reaction energies (0.13 and 0.28 eV), whose searches probably found different products. The other 2 weren't compared.", "In a random 44 steps with a whole barrier, a harder search from another seed moved that by a mean 0.04 eV (3%), and lowered no highest saddle by over 0.05 eV, but in two it found only a barrier 0.3 or 0.5 eV (5 or 48%) higher. Of eight with a partial or stray path, it lowered one by 1.05 eV (75% of those barriers' mean). Of 11 with no barrier, it gave a saddle in one. ", "Energies are electronic ones, extrapolated to no smearing, with no zero-point, thermal or entropy terms and no spin–orbit coupling. They hold for this slab and coverage, and the slab's size wasn't varied for this case."], "reacting_bonds": {"mechanism_searched": "The molecule's Br is drawn towards Ga, but may end elsewhere. Its H is drawn towards As, but may end elsewhere.", "site_and_mechanism": "over two atoms that aren't bonded", "bonds_to_break": ["Br61–H62"], "pairs_that_the_search_drew_together": ["Ga49–Br61", "As60–H62"]}, "outcome": "No barrier was found along this path. DFT followed it downhill to the reacted state. It starts 0.22 eV below the reactants apart, with the gas's nearest atom 3.0 Å from one of the surface's. The gas can also stay whole, as the adsorbed complex, and the barrier from that is unknown.", "values": [{"quantity": "barrier from the path's start to its end", "definition": "No saddle was found, in r²SCAN+rVV10. The other methods didn't test that.", "eV": {"r²SCAN+rVV10": 0.0}}, {"quantity": "adsorption energy", "definition": "The energy of the adsorbed complex less that of the reactants apart. It's negative where the gas binds, before it reacts. Only places near the reacting sites were searched.", "eV": {"r²SCAN+rVV10": -0.39, "HSE06-D3(BJ)": -0.46, "rev-vdW-DF2": -0.34, "RPBE": 0.08}, "agreement": "The slab's 3 methods with dispersion agree on the sign, and span 0.12 eV, or 31% of r²SCAN+rVV10's value. RPBE, without dispersion, has the opposite sign to r²SCAN+rVV10.", "zero_point_term_to_add_eV": {"r²SCAN+rVV10": 0.03}}, {"quantity": "reaction energy", "definition": "The energy of the path's end less that of the reactants apart. It's negative where the step releases energy. The product is the minimum in which this path ends, and may not be the lowest.", "eV": {"r²SCAN+rVV10": -1.24, "HSE06-D3(BJ)": -1.33, "rev-vdW-DF2": -1.13, "RPBE": -0.64}, "agreement": "The slab's 3 methods with dispersion agree on the sign, and span 0.20 eV, or 16% of r²SCAN+rVV10's value. RPBE, without dispersion, has the same sign as r²SCAN+rVV10.", "zero_point_term_to_add_eV": {"r²SCAN+rVV10": 0.06}}, {"quantity": "reaction energy to the lowest product found", "definition": "The energy of the same bond's splitting, to the lowest product of a separate search over sites and conformers, which a learned potential proposed and DFT relaxed. No path to that product was calculated. This case's series take this value. Its route or site: over two bonded atoms. In it Ga49 is bonded to Br61, As59, As43 and As55; As55 is bonded to H62, Ga51, Ga40 and Ga49; Br61 is bonded to Ga49; H62 is bonded to As55.", "eV": {"r²SCAN+rVV10": -1.45, "HSE06-D3(BJ)": -1.56, "rev-vdW-DF2": -1.3, "RPBE": -0.83}, "agreement": "The slab's 3 methods with dispersion agree on the sign, and span 0.26 eV, or 18% of r²SCAN+rVV10's value. RPBE, without dispersion, has the same sign as r²SCAN+rVV10."}], "states": {"about": "All of these are r²SCAN+rVV10's, unless a key names another method. An atom's number is its place in the cell, and a bonded neighbour is any atom within about 1.3 times the sum of the covalent radii, which at a saddle can be a mere contact. Energies count from the surface before the step, with any arriving gas far away. Stiff vibrations are the harmonic ones above 1300 cm⁻¹, of the atoms around the reacting bonds alone. A slab's gap and edges are those of the whole thin slab at its k-points, surface states and underside included, so they aren't the material's own. Those points omit Γ, so they can overstate even the slab's gap, and serve only to compare states. Where a molecule has no bound empty level, its LUMO is a state of its box. The dipole is the whole cell's, and is positive where its positive end is on top. Bader's charges are from VASP's smooth valence density, in basins that critic2 found, and in tests lay up to 0.23 e from those of our DFT code (about 6% of Si's, and 10% of H's). ", "in_order": [{"state": "the surface before the step", "is": "a minimum", "bonded_neighbours_Å": {"Ga49": "As43 2.42, As59 2.42, As55 2.42", "As60": "Ga50 2.42, Ga54 2.42, Ga37 2.47"}, "bader_charges_e": {"Ga49": 0.64, "As60": -0.6}, "gap_eV": {"r²SCAN+rVV10": 1.68, "HSE06-D3(BJ)": 2.02}, "band_edges_from_the_vacuum_eV": {"r²SCAN+rVV10": {"highest_filled": -5.55, "lowest_empty": -3.86}, "HSE06-D3(BJ)": {"highest_filled": -5.7, "lowest_empty": -3.68}}, "dipole_e_Å": 0.0}, {"state": "the arriving gas", "is": "a molecule of HBr", "lengths_Å": {"Br61–H62": 1.42}, "stiff_vibrations_per_cm": [2650], "bonded_neighbours_Å": {"Br61": "H62 1.42", "H62": "Br61 1.42"}, "bader_charges_e": {"Br61": -0.13, "H62": 0.13}, "homo_lumo_gap_eV": {"r²SCAN+rVV10": 6.77, "HSE06-D3(BJ)": 7.31}}, {"state": "the adsorbed complex", "is": "a minimum off the path, the lowest that was found with the gas whole, which may lie at another site", "energy_eV": -0.39, "lengths_Å": {"Br61–H62": 1.43, "Br61–Ga49": 2.94, "Br61–As60": 3.78}, "stiff_vibrations_per_cm": [2559], "bonded_neighbours_Å": {"Ga49": "As43 2.42, As59 2.43, As55 2.44, Br61 2.94", "As60": "Ga50 2.42, Ga54 2.42, Ga37 2.48", "Br61": "H62 1.43, Ga49 2.94", "H62": "Br61 1.43"}, "bader_charges_e": {"Ga49": 0.69, "As60": -0.63, "Br61": -0.11, "H62": 0.14, "sum over the atoms from the gas": 0.03}, "gap_eV": {"r²SCAN+rVV10": 1.69, "HSE06-D3(BJ)": 2.04}, "dipole_e_Å": 0.23}, {"state": "the path's start", "is": "no minimum, but the point from which DFT's free relaxation began, as the potential's search placed it", "energy_eV": -0.22, "lengths_Å": {"Br61–H62": 1.43, "Ga49–Br61": 4.32, "As60–H62": 2.98}}, {"state": "the path's end", "is": "a minimum", "energy_eV": -1.24, "lengths_Å": {"Br61–H62": 2.9, "Ga49–Br61": 2.38, "As60–H62": 1.51}, "stiff_vibrations_per_cm": [2191], "bonded_neighbours_Å": {"Ga49": "Br61 2.38, As59 2.46, As55 2.47, As43 2.48", "As60": "H62 1.51, Ga54 2.45, Ga50 2.46, Ga37 2.50", "Br61": "Ga49 2.38", "H62": "As60 1.51"}, "bader_charges_e": {"Ga49": 0.84, "As60": -0.31, "Br61": -0.58, "H62": -0.15, "sum over the atoms from the gas": -0.73}, "gap_eV": {"r²SCAN+rVV10": 1.65, "HSE06-D3(BJ)": 2.02}, "dipole_e_Å": -0.21}]}, "structures": {"about": "Positions in Å of the reacting groups and the atoms that hold them, with the vacuum along +z. The minima and saddles are r²SCAN+rVV10's. The slab is periodic in its plane, so two bonded atoms may be printed a cell apart.", "the path's start": "Ga37 2.00 -2.85 12.32; As43 3.99 -1.43 12.25; Ga49 3.99 0.39 13.84; Ga50 4.00 -5.25 13.81; Ga54 -0.01 -5.25 13.81; As55 5.99 1.59 14.48; As59 1.99 1.60 14.49; As60 1.99 -4.07 14.47; Br61 3.24 -1.57 17.61; H62 2.67 -2.75 17.06", "the path's end": "Ga37 2.04 -2.76 12.18; As43 4.01 -1.36 12.28; Ga49 3.98 0.17 14.22; Ga50 4.22 -5.37 13.81; Ga54 -0.20 -5.37 13.79; As55 5.97 1.61 14.50; As59 2.01 1.64 14.49; As60 2.00 -4.35 14.11; Br61 3.87 -1.32 16.07; H62 2.03 -3.40 15.28"}, "run_times": ["search for the step's paths with the learned potential PET-MAD and D3(BJ) (62 atoms): 412 s on 16 vCPUs (AMD EPYC).", "starts for a second search with the learned potential PET-MAD and D3(BJ) (62 atoms): 136 s on 8 vCPUs (AMD EPYC).", "searches for saddles and their ends with a learned potential, and not DFT (62 atoms): 35 s on one shared H100.", "single points on a second search's paths with the learned potential PET-MAD and D3(BJ) (62 atoms): 28 s on 4 vCPUs (AMD EPYC).", "r²SCAN+rVV10 relaxation in VASP, with the learned potential PET-MAD choosing the steps, 5 runs (60 to 62 atoms): 515 to 5,226 s each on 32 vCPUs (AMD EPYC, Intel Xeon).", "r²SCAN+rVV10 single point in VASP, after a rough start in RPBE, 6 runs (60 to 62 atoms): 401 to 1,490 s each on 32 vCPUs (AMD EPYC, Intel Xeon).", "r²SCAN+rVV10 relaxation of a molecule in VASP, with the learned potential PET-MAD choosing the steps (2 atoms): 61 s on 8 vCPUs (AMD EPYC).", "r²SCAN+rVV10 single point of a molecule in VASP, after a rough start in RPBE (2 atoms): 95 s on 8 vCPUs (AMD EPYC).", "r²SCAN+rVV10 search for saddles and their ends in VASP, with the learned potential PET-MAD choosing the steps (62 atoms): 2,371 s on 32 vCPUs (Intel Xeon).", "search for the lowest product with the learned potential PET-MAD and D3(BJ) (62 atoms): 111 s on 16 vCPUs (AMD EPYC).", "rev-vdW-DF2 single point in VASP, after a rough start in RPBE, 4 runs (60 to 62 atoms): 764 to 896 s each on 32 vCPUs (AMD EPYC, Intel Xeon).", "RPBE single point in VASP, after a rough start in RPBE, 4 runs (60 to 62 atoms): 552 to 686 s each on 32 vCPUs (AMD EPYC).", "HSE06-D3(BJ) single point in VASP, after a rough start in RPBE, 4 runs (60 to 62 atoms): 3,013 to 4,310 s each on 32 vCPUs (AMD EPYC, Intel Xeon).", "rev-vdW-DF2 single point of a molecule in VASP, after a rough start in RPBE (2 atoms): 32 s on 8 vCPUs (AMD EPYC).", "RPBE single point of a molecule in VASP, after a rough start in RPBE (2 atoms): 15 s on 8 vCPUs (AMD EPYC).", "HSE06-D3(BJ) single point of a molecule in VASP, after a rough start in RPBE (2 atoms): 23 s on 8 vCPUs (AMD EPYC).", "r²SCAN+rVV10 force constants by finite differences in VASP, 3 runs (60 to 62 atoms): 6,435 to 14,949 s each on 32 vCPUs (AMD EPYC).", "r²SCAN+rVV10 force constants by finite differences in VASP (2 atoms): 238 s on 8 vCPUs (AMD EPYC)."]}